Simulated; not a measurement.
{"formula": "CsCrUO6", "space_group": "P2_1/c", "property": "magnetic ordering temperature, exchange couplings and magnons", "method": {"name": "r²SCAN+U (U = 1 eV on Cr and 1 eV on uranium) fit to collinear orders' energies, with a classical Monte Carlo", "program": "The DFT code and UppASD 6.0.2", "known_error": "On oxides and fluorides with a U it was mostly too low, and came within a quarter of the measured ordering temperature for 7 of 9 in our first test but only 1 of 11 in a second, where it gave 0.1 to 2 times the measured one, and it was far too high for a ferromagnetic iodide."}, "notes": ["These values belong to the calculated collinear order, which may well not be the real one, and another order would have others.", "The couplings are from the energies of collinear orders, with the relaxed crystal held. 14 runs were made, in cells of up to 72 atoms. The k-meshes have 8 to 18 points.", "The Curie–Weiss temperature is much rougher than an ordering temperature, and can have the wrong sign where couplings compete.", "A coupling's neighbours are the number of such pairs that an atom of its first site has, on average.", "With the same couplings, quantum spins S would have mean-field and Curie–Weiss temperatures (S + 1)/S times as large as these classical ones.", "With a U the couplings and magnons may still be too strong. Classical spins order too low, which can hide that in the temperature.", "The values leave out spin–orbit coupling.", "The remaining notes are on the crystal's structure and ground state.", "In our tests on oxides, the gap in r²SCAN with a U missed measured ones by 0.5 eV on average, and was about as often too wide as too narrow.", "With spin–orbit coupling a gap in r²SCAN+U is usually too narrow, so it needn't be nearer the real one than the gap without.", "r²SCAN+U can choose the wrong magnetic order, or give one to a crystal that really has none."], "caution": "Some of these results are doubtful; see the notes after them.", "structure": {"cell": {"a": 7.405, "b": 8.36, "c": 10.562, "beta": 106.36}, "sites": [["Cs", "4e", 0.0398, 0.2357, 0.3672], ["Cr", "4e", 0.3941, 0.6431, 0.9431], ["U", "4e", 0.4883, 0.0177, 0.1777], ["O", "4e", 0.1758, 0.6329, 0.9277], ["O", "4e", 0.2376, 0.0555, 0.1206], ["O", "4e", 0.2623, 0.0213, 0.7602], ["O", "4e", 0.4293, 0.7105, 0.7878], ["O", "4e", 0.4651, 0.0594, 0.3956], ["O", "4e", 0.4749, 0.6592, 0.5068]], "relaxed_in": "r²SCAN+U (U = 1 eV on Cr and 1 eV on uranium)", "starting_structure": "a measured one from the Crystallography Open Database"}, "values": {"neel_temperature_K": 8.3, "mean_field_temperature_K": 55, "curie_weiss_temperature_K": 41, "model_keeps_the_order": true, "magnon_bandwidth_meV": 53, "fastest_magnon_speed_km_per_s": 3.2, "mean_spins_with_what_they_induce_μB": {"Cr": 1.0}, "chief_couplings": [{"pair": "Cr–Cr", "distance_Å": 2.93, "neighbours": 1, "spins": "parallel", "J_meV": 11.9}, {"pair": "Cr–Cr", "distance_Å": 5.58, "neighbours": 2, "spins": "opposed", "J_meV": 0.04}, {"pair": "Cr–Cr", "distance_Å": 6.2, "neighbours": 1, "spins": "parallel", "J_meV": 0.48}, {"pair": "Cr–Cr", "distance_Å": 6.34, "neighbours": 2, "spins": "opposed", "J_meV": -0.9}]}, "ground_state": {"method": "r²SCAN+U", "program": "dft", "energy_above_hull_meV_per_atom": 0, "magnetic_order": "antiferromagnetic"}, "notes_on_the_results": {"notes": ["They are fitted to E = −Σ J e·e over pairs of unit vectors, so a positive J favours parallel spins. There are 7 couplings, out to 7.4 Å, which take in those of longer bonds. Of the couplings, 3 are too small to tell from none, and taken as none. The fit misses the energies by 0.01 meV per spin, where those energies span 14 meV per spin.", "All of one atom's couplings add up to: Cr +14.2 meV. In such a sum each counts as positive where it favours this order. In the model, parallel spins lie 1.7 meV per spin above this order, with the structure held.", "In the model this order is stable against every small turn, so no spiral, canting or other order lies lower.", "In one direction its order has next to no stiffness, since its layers or chains are hardly coupled or since couplings cancel, and a lone layer or chain of such spins never quite orders. So the Monte Carlo's figure is only an estimate: the temperature at which the order spreads across the finite sample that was simulated, or across one of its layers. Whether and where the real crystal orders would depend on its anisotropy and on quantum fluctuations, which are left out.", "The magnons are from linear spin-wave theory without anisotropy. The long waves' speed in the slowest direction couldn't be settled.", "The remaining notes are on the crystal's structure and ground state.", "The ground state's band edges weren't searched for again with spin–orbit coupling, so its gap with that may be too wide."]}, "run_times": {"this_property": ["r²SCAN+U single point, 14 runs (spin-polarised): from 40 s (36 atoms, 18 k-points) to 2.4 min (72 atoms, 8 k-points) on 16 vCPUs (AMD EPYC), summing to 21 min.", "UppASD, classical Heisenberg Monte Carlo temperature scan with the model's ground state and spin waves (4 spins and 12 couplings per cell, supercells of some thousands of spins): 35 s on 16 vCPUs (AMD EPYC).", "Together these used 5.7 vCPU-hours."]}}